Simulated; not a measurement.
{"formula": "Co3Ga2Al2", "space_group": "R-3m", "property": "plasma frequency and Fermi velocity", "method": {"name": "r²SCAN", "program": "The DFT code and BoltzTraP2 26.3.1", "known_error": "In our tests on 28 metals, its plasma frequencies missed the measured ones by 13% in the median and were mostly too high, most of all in the magnets Fe and FeSn, at 1.7 and 2.6 times the measured."}, "notes": ["BoltzTraP2 interpolated the bands from 6360 irreducible k-points. The sums over the Fermi surface are at 300 K, without spin–orbit coupling, averaged over magnetic domains. The plasma frequency is Drude's, unscreened. All electrons are taken to have one mean free path λ, which isn't calculated. Correlations that make electrons heavier are left out.", "These are the figures of the magnetic order that is given, and can change much with that order.", "The remaining notes are on the crystal's structure and ground state.", "r²SCAN puts the magnetic metals Cr, Fe and Co too low in energy beside many of their compounds, so one that has been made can seem unstable, most of all where that element is among its competing phases.", "r²SCAN can give a metal moments that are too large, or that the real one lacks, and can choose the wrong order."], "caution": "The crystal's structure or ground state is in some doubt; see the notes after the results.", "values": {"plasma_frequency_eV": 3.09, "rms_fermi_velocity_1e5_m_per_s": 3.21, "resistivity_times_mean_free_path_1e-16_ohm_m2": 18.8, "lowest_plasma_frequency_eV": 2.3, "highest_plasma_frequency_eV": 3.42, "resistivity_times_mean_free_path_along_best_axis_1e-16_ohm_m2": 15.9, "resistivity_times_mean_free_path_along_worst_axis_1e-16_ohm_m2": 29.6}, "structure": {"cell": {"a": 4.015, "c": 19.388}, "sites": [["Co", "3a", 0, 0, 0], ["Co", "6c", 0, 0, 0.2519], ["Ga", "6c", 0, 0, 0.127], ["Al", "6c", 0, 0, 0.3763]], "relaxed_in": "r²SCAN", "starting_structure": "a calculated one from the Alexandria database"}, "ground_state": {"method": "r²SCAN", "program": "dft", "energy_above_hull_meV_per_atom": 92, "magnetic_order": "antiferromagnetic"}, "notes_on_the_results": {"notes": ["The plasma frequency is 3.42 eV in the ab plane and 2.30 along c, with a root mean square of 3.09. On their own k-mesh, these sums have 0.46 states per eV and atom at the Fermi level.", "The resistivity times λ is 15.9 × 10⁻¹⁶ Ω m² in the ab plane and 29.6 along c, with a harmonic mean of 18.8.", "The remaining notes are on the crystal's structure and ground state.", "In its magnetic order, a distortion strains the crystal by up to 0.6% and shifts atoms by up to 0.03 Å, which is averaged out in the structure that is given."]}, "run_times": {"this_property": ["r²SCAN single point with band energies, 23 runs (14 atoms, 648 k-points, spin-polarised): from 41 s (bands at 113 k-points) to 92 s (bands at 579 k-points) on 16 vCPUs (AMD EPYC), summing to 27 min.", "BoltzTraP2, band interpolation and Boltzmann transport, 4 runs (14 atoms, 16 bands): from 7 s (113 irreducible k-points) to 26 s (2,270 irreducible k-points) on 4 vCPUs (AMD EPYC), summing to 52 s.", "BoltzTraP2, band interpolation and Boltzmann transport (14 atoms, 16 bands, 6,360 irreducible k-points): 2.2 min on 32 vCPUs (AMD EPYC).", "Together these used 8.4 vCPU-hours."]}}